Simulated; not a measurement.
{"formula": "Cs2MnSn3O8", "space_group": "R3m", "property": "refractive index and optical absorption", "method": {"name": "r²SCAN+U by independent particles, moved to HSE06's gap, without excitons, local fields, phonons or spin–orbit coupling", "program": "dft", "known_error": "We have no test on magnets, and in our tests on 54 other crystals with direct gaps over 1.2 eV, it missed the refractive index measured below the gap by 3% on average."}, "notes": ["In a magnet one shift for all transitions is crude, and those within an ion's own shell, which colour many such crystals, are missing.", "The onsets share the error of HSE06's gap. In our tests on eight chalcogenides of divalent manganese, HSE06 missed the measured gap by 0.3 eV on average, and was about 1 eV too narrow in the one oxide.", "The remaining notes are on the crystal's structure and ground state.", "In our tests on oxides of divalent Mn or Ni, the gap in r²SCAN with a U was mostly too narrow, by up to 1.8 eV.", "r²SCAN+U can choose the wrong magnetic order, or give one to a crystal that really has none."], "values": {"refractive_index_at_long_wavelengths": 1.77, "electronic_permittivity": 3.15, "refractive_index_at_589_nm": 1.81, "refractive_index_at_589_nm_by_polarisation": {"across c": 1.84, "along c": 1.76}, "birefringence_at_long_wavelengths": 0.07, "birefringence_at_589_nm": 0.08, "abbe_number": null, "onset_of_direct_absorption_at_1_per_μm_eV": 4.24, "onset_above_band_gap_eV": 2.11, "onset_of_direct_absorption_at_10_per_μm_eV": 5.08, "direct_absorption_at_589_nm_per_μm": 0, "efficiency_of_an_ideal_solar_cell_0.5_μm_thick_by_direct_absorption_percent": 2.7}, "structure": {"cell": {"a": 6.395, "c": 21.647}, "sites": [["Cs", "3a", 0, 0, 0], ["Cs", "3a", 0, 0, 0.353], ["Mn", "3a", 0, 0, 0.5148], ["Sn", "9b", 0.1662, 0.8338, 0.8348], ["O", "3a", 0, 0, 0.2184], ["O", "3a", 0, 0, 0.7841], ["O", "9b", 0.1597, 0.8403, 0.1217], ["O", "9b", 0.1783, 0.8217, 0.5512]], "relaxed_in": "r²SCAN+U (U = 1.7 eV on Mn)", "starting_structure": "a guess, made by putting other elements into another crystal's structure, and relaxing or resizing it with learned potentials"}, "ground_state": {"method": "r²SCAN+U", "program": "dft", "energy_above_hull_meV_per_atom": 0, "magnetic_order": "antiferromagnetic"}, "notes_on_the_results": {"notes": ["Every transition is moved up by 0.88 eV, which makes the least direct gap 2.13 eV, as in HSE06. That is also its band gap.", "The transition across r²SCAN+U's least direct gap is weak: its Kane energy 2|p|²/m is 0.01 eV, as a mean over polarisations (0.02 across c and 0.00 along c). The first transition at that point whose mean Kane energy is 1 eV or more lies 2.49 eV higher.", "Direct absorption that is under 1 per μm, but can still matter in a thick piece, begins at the least direct gap of 2.13 eV.", "Some polarisation reaches 1 per μm at 4.14 eV, and at 4.26 eV all of them do, a spread of 0.12 eV. By axis, it is first reached at 4.16 eV across c and 4.26 eV along c.", "The mean index rises by 0.0255 from 656 to 486 nm, for an Abbe number of 31.7, which doesn't count, since the crystal absorbs at or near those wavelengths.", "Sunlight (AM1.5G) offers 11.9 mA/cm² above the band gap of 2.13 eV, of which a film 500 nm thick on a mirror, with no reflection at its front, absorbs 1.6. With only the radiative loss of a perfect absorber with that gap, a film's efficiency would be 2.7%."]}, "run_times": {"this_property": ["HSE06 single point with band energies (28 atoms, 16 k-points, bands at 4 k-points, spin-polarised): 87 s on 16 vCPUs (AMD EPYC).", "r²SCAN+U single point with independent-particle optics (28 atoms, 100 k-points, 234 bands, k·p interpolation between the k-points, spin-polarised): 3.5 min on 16 vCPUs (Intel Xeon).", "r²SCAN+U single point with independent-particle optics (28 atoms, 100 k-points, 1 k-point for the optics, 48 empty bands, spin-polarised): 2.0 min on 16 vCPUs (AMD EPYC).", "Together these used 1.9 vCPU-hours."]}}